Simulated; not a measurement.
{"formula": "Cu2ZnZrS4", "space_group": "I-42m", "property": "orbital make-up of the electronic states", "method": {"name": "r²SCAN, with Löwdin's projections of the states", "program": "our DFT code", "known_error": "In our tests on 61 crystals, our DFT code and VASP agreed within 0.05 eV on a centre and 1 point on a share nine times in ten, but another choice of orbitals often changes a share by 10 to 60% of itself, and typically moves a centre by 0.1 eV, or by 0.3 for an early metal's d and 0.7 for a metal's p."}, "notes": ["Our DFT code projects the states on free atoms' orbitals, made orthogonal by Löwdin's method, and our own script averages over energy, so counts and shares are approximate.", "A shell's centre is the mean energy of the middle 80% of its filled states, over all its element's atoms, and its marks are the means around their 10% and 90% points. Its count includes its share of the bonds, so a formally empty shell has one too.", "In our tests against measurement (in arXiv:1505.05245 and arXiv:2007.11150), r²SCAN put the d states of Zn and Cd 1.6 to 3.2 eV too high.", "The shares of the highest filled and the lowest empty state are means over any states that are degenerate with them. Those within 0.3 eV can differ, since a flatter band nearby can outweigh that state.", "The rest of the states lies in shells that aren't named, such as most elements' outer s, or in no orbital, as between the atoms. Most metals' empty p shells aren't projected on, so their neighbours' counts and shares take in part of that weight.", "The remaining notes are on the crystal's structure and ground state.", "r²SCAN puts Cu's and Ag's filled d levels too high, so such a compound's gap is typically 0.6 to 1.1 eV too narrow, and can close."], "structure": {"cell": {"a": 5.475, "c": 10.6}, "sites": [["Cu", "4d", 0, 0.5, 0.25], ["Zn", "2a", 0, 0, 0], ["Zr", "2b", 0, 0, 0.5], ["S", "8i", 0.2421, 0.2421, 0.1317]], "relaxed_in": "r²SCAN", "starting_structure": "a calculated one from the Alexandria database"}, "values": {"filled_shells": {"Cu 3d": {"electrons_per_atom": 9.7, "centre_eV": -1.6, "lower_mark_eV": -3.6, "upper_mark_eV": -0.5}, "Zn 3d": {"electrons_per_atom": 10.0, "centre_eV": -7.03, "lower_mark_eV": -7.1, "upper_mark_eV": -6.2}, "Zr 4d": {"electrons_per_atom": 2.6, "centre_eV": null, "lower_mark_eV": null, "upper_mark_eV": -0.6}, "S 3p": {"electrons_per_atom": 4.9, "centre_eV": -3.58, "lower_mark_eV": -5.4, "upper_mark_eV": -0.8}}, "shares_within_0.3_eV_of_the_valence_band_top_percent": {"Cu 3d": 55, "S 3p": 37, "Zr 4d": 4, "the rest": 3}, "shares_within_0.3_eV_of_the_conduction_band_bottom_percent": {"Zr 4d": 70, "S 3p": 4, "Cu 3d": 3, "the rest": 23}, "shares_of_the_highest_filled_state_percent": {"Cu 3d": 55, "S 3p": 41, "the rest": 3}, "shares_of_the_lowest_empty_state_percent": {"Zr 4d": 64, "Cu 3d": 8, "S 3p": 2, "the rest": 27}}, "ground_state": {"method": "r²SCAN", "program": "our DFT code", "energy_above_hull_meV_per_atom": 68, "magnetic_order": "none"}, "notes_on_the_results": {"notes": ["Part of Zr 4d lies far down, among the s bands, which pull its lower mark down to −9.4 eV, and can pull its centre too, which comes out at −3.20 eV, so neither is given as a value.", "Energies are from the valence-band top, and states are counted down to −12 eV, or −17 for Zn 3d, Zr 4d and S 3p. A shell may have gaps between its marks, so its centre is a mean and needn't be a level. Weight in a distant band can pull a mark far out, and the centre too."]}, "run_times": {"this_property": ["Our DFT code, r²SCAN single point with density of states (8 atoms, 5×5×5 k-mesh, 12×12×12 k-mesh for the density of states): 16 s on 16 vCPUs (AMD EPYC)."]}}